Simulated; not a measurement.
{"formula": "Ti4GeAsN2", "space_group": "P-6m2", "property": "plasma frequency and Fermi velocity", "method": {"name": "r²SCAN", "program": "The DFT code and BoltzTraP2 26.3.1", "known_error": "In our tests on 28 metals, its plasma frequencies missed the measured ones by 13% in the median and were mostly too high, most of all in the magnets Fe and FeSn, at 1.7 and 2.6 times the measured."}, "notes": ["BoltzTraP2 interpolated the bands from 192 irreducible k-points. The sums over the Fermi surface are at 300 K, without spin–orbit coupling. The plasma frequency is Drude's, unscreened. All electrons are taken to have one mean free path λ, which isn't calculated. Correlations that make electrons heavier are left out."], "structure": {"cell": {"a": 3.12, "c": 12.174}, "sites": [["Ti", "2g", 0, 0, 0.3478], ["Ti", "2h", "1/3", "2/3", 0.1667], ["Ge", "1a", 0, 0, 0], ["As", "1d", "1/3", "2/3", 0.5], ["N", "2i", "2/3", "1/3", 0.2565]], "relaxed_in": "r²SCAN", "starting_structure": "a calculated one from the Open Quantum Materials Database"}, "values": {"plasma_frequency_eV": 4.11, "rms_fermi_velocity_1e5_m_per_s": 4.4, "resistivity_times_mean_free_path_1e-16_ohm_m2": 14.4, "lowest_plasma_frequency_eV": 2.85, "highest_plasma_frequency_eV": 4.62, "resistivity_times_mean_free_path_along_best_axis_1e-16_ohm_m2": 11.4, "resistivity_times_mean_free_path_along_worst_axis_1e-16_ohm_m2": 31.2}, "ground_state": {"method": "r²SCAN", "program": "dft", "energy_above_hull_meV_per_atom": 61, "magnetic_order": "none"}, "notes_on_the_results": {"notes": ["The plasma frequency is 4.62 eV in the ab plane and 2.85 along c, with a root mean square of 4.11. On their own k-mesh, these sums have 0.43 states per eV and atom at the Fermi level.", "The resistivity times λ is 11.4 × 10⁻¹⁶ Ω m² in the ab plane and 31.2 along c, with a harmonic mean of 14.4."]}, "run_times": {"this_property": ["r²SCAN single point with band energies, 2 runs (8 atoms, 676 k-points): 20 s (bands at 81 k-points) and 34 s (bands at 192 k-points) on 4 vCPUs (AMD EPYC).", "r²SCAN single point with band energies (8 atoms, 676 k-points, bands at 320 k-points): 14 s on 16 vCPUs (AMD EPYC).", "BoltzTraP2, band interpolation and Boltzmann transport, 2 runs (8 atoms, 8 bands): 7 s (81 irreducible k-points) and 9 s (192 irreducible k-points) on 4 vCPUs (AMD EPYC).", "Together these used 8.4 vCPU-minutes."]}}